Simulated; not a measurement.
{"series": "A free film of polar orthorhombic (Pmn2₁) HfO2 with (100) faces, at its crystal's own lattice, bare", "what_changes": "the thickness", "about": "These values are gathered from the members' own records, and the series may have further members that aren't given here. A pair of members is compared in the methods that have both. The methods disagree on it if two put it in opposite orders, each by more than any stated margin, and it's otherwise too close to tell if one is within that margin. Signs are counted likewise. A percentage is null where the mean size is within the margin. Agreement between methods doesn't show that they're right.", "quantities": [{"quantity": "the mean surface energy of its two faces, in J/m²", "methods_and_checks": ["Single points, in VASP unless another code is named, on r²SCAN+rVV10 structures that the learned potential PET-MAD searched, at 0 K with static nuclei. One-shot HSE06 is HSE06's energy and levels on r²SCAN+rVV10's orbitals, without self-consistency. r²SCAN+rVV10's bare surface energies, as means over Wulff shapes, against 17 measured on oxides, nearly all by calorimetry on powders: 28% off on average (our mark is 25%), and 7 are too large in size; the changes between them are 79% off (mark 50%), and 37 of 49 go the right way. This missed our marks. The measurements disagree too: monoclinic ZrO2 has 3.45 J/m² by its heat of solution (Radha et al., 2009), and 1.93 by that of adsorbing water (Drazin and Castro, 2015). r²SCAN+rVV10's shifts of the outer atoms, against 18 from diffraction on TiO2, Al2O3, MgO and ZnO: 64% off on average (our mark is 40%), and 12 are too large in size; 16 of 18 have the right sign. This missed our marks. A search with twice the effort, from another seed, found a lower form, by over 0.02 J/m², in 0 of 40 bare films that keep their phase. The largest gain was 0.00 J/m², or 0% of their mean surface energy. The records give the forms so found, but a film with no such start may have missed as much."], "members": [{"member": "3 layers", "note": "A film that we count as having left this phase is 0.40 J/m² lower in r²SCAN+rVV10. Any faces with which it leaves its phase are passed over, so its faces needn't be those that it has at other thicknesses.", "r²SCAN+rVV10": 2.365, "r²SCAN": 2.131, "PBEsol": 2.018, "LDA": 2.26, "one-shot HSE06": 1.999, "HSE06": 1.994}, {"member": "5 layers", "note": "A film that we count as having left this phase is 0.25 J/m² lower in r²SCAN+rVV10. Any faces with which it leaves its phase are passed over, so its faces needn't be those that it has at other thicknesses.", "r²SCAN+rVV10": 2.267, "r²SCAN": 2.023, "PBEsol": 1.908, "LDA": 2.137, "one-shot HSE06": 1.892, "HSE06": 1.887}, {"member": "7 layers", "note": "A film that we count as having left this phase is 0.22 J/m² lower in r²SCAN+rVV10. Any faces with which it leaves its phase are passed over, so its faces needn't be those that it has at other thicknesses.", "r²SCAN+rVV10": 2.226, "r²SCAN": 1.978, "PBEsol": 1.863, "LDA": 2.092, "one-shot HSE06": 1.846, "HSE06": 1.841}, {"member": "8 layers", "note": "A film that we count as having left this phase is 0.07 J/m² lower in r²SCAN+rVV10.", "r²SCAN+rVV10": 2.199, "r²SCAN": 1.949, "PBEsol": 1.835, "LDA": 2.063, "one-shot HSE06": 1.815, "HSE06": 1.81}, {"member": "12 layers", "r²SCAN+rVV10": 2.208, "r²SCAN": 1.957, "PBEsol": 1.842, "LDA": 2.07, "one-shot HSE06": 1.822}], "agreement": {"margin": 0.02, "all methods": {"on_each_member's_sign": {"agree": 5, "disagree": 0}, "on_each_pair's_order": {"agree": 8, "disagree": 0, "too_close_to_tell": 2}}, "r²SCAN against r²SCAN+rVV10": {"on_each_member's_sign": {"agree": 5, "disagree": 0}, "on_each_pair's_order": {"agree": 8, "disagree": 0, "too_close_to_tell": 2}, "mean_difference": -0.245, "mean_absolute_difference_as_percent_of_the_mean_size": 10.9, "mean_absolute_difference_in_changes_between_members_as_percent_of_their_mean_size": 10.2}, "PBEsol against r²SCAN+rVV10": {"on_each_member's_sign": {"agree": 5, "disagree": 0}, "on_each_pair's_order": {"agree": 8, "disagree": 0, "too_close_to_tell": 2}, "mean_difference": -0.36, "mean_absolute_difference_as_percent_of_the_mean_size": 16.0, "mean_absolute_difference_in_changes_between_members_as_percent_of_their_mean_size": 11.0}, "LDA against r²SCAN+rVV10": {"on_each_member's_sign": {"agree": 5, "disagree": 0}, "on_each_pair's_order": {"agree": 8, "disagree": 0, "too_close_to_tell": 2}, "mean_difference": -0.129, "mean_absolute_difference_as_percent_of_the_mean_size": 5.7, "mean_absolute_difference_in_changes_between_members_as_percent_of_their_mean_size": 18.4}, "one-shot HSE06 against r²SCAN+rVV10": {"on_each_member's_sign": {"agree": 5, "disagree": 0}, "on_each_pair's_order": {"agree": 8, "disagree": 0, "too_close_to_tell": 2}, "mean_difference": -0.378, "mean_absolute_difference_as_percent_of_the_mean_size": 16.8, "mean_absolute_difference_in_changes_between_members_as_percent_of_their_mean_size": 12.5}, "HSE06 against r²SCAN+rVV10": {"on_each_member's_sign": {"agree": 4, "disagree": 0}, "on_each_pair's_order": {"agree": 6, "disagree": 0}, "mean_difference": -0.381, "mean_absolute_difference_as_percent_of_the_mean_size": 16.8, "mean_absolute_difference_in_changes_between_members_as_percent_of_their_mean_size": 10.9}}}, {"quantity": "the film's energy over the compound's usual crystal, in meV per cation", "methods_and_checks": ["Single points, in VASP unless another code is named, on r²SCAN+rVV10 structures that the learned potential PET-MAD searched, at 0 K with static nuclei. One-shot HSE06 is HSE06's energy and levels on r²SCAN+rVV10's orbitals, without self-consistency. r²SCAN+rVV10's bare surface energies, as means over Wulff shapes, against 17 measured on oxides, nearly all by calorimetry on powders: 28% off on average (our mark is 25%), and 7 are too large in size; the changes between them are 79% off (mark 50%), and 37 of 49 go the right way. This missed our marks. The measurements disagree too: monoclinic ZrO2 has 3.45 J/m² by its heat of solution (Radha et al., 2009), and 1.93 by that of adsorbing water (Drazin and Castro, 2015). r²SCAN+rVV10's shifts of the outer atoms, against 18 from diffraction on TiO2, Al2O3, MgO and ZnO: 64% off on average (our mark is 40%), and 12 are too large in size; 16 of 18 have the right sign. This missed our marks. A search with twice the effort, from another seed, found a lower form, by over 0.02 J/m², in 0 of 40 bare films that keep their phase. The largest gain was 0.00 J/m², or 0% of their mean surface energy. The records give the forms so found, but a film with no such start may have missed as much."], "members": [{"member": "3 layers", "note": "A film that we count as having left this phase is 0.40 J/m² lower in r²SCAN+rVV10. Any faces with which it leaves its phase are passed over, so its faces needn't be those that it has at other thicknesses.", "r²SCAN+rVV10": 2022.3, "r²SCAN": 1848.5, "PBEsol": 1747.2, "LDA": 1928.7, "one-shot HSE06": 1752.5, "HSE06": 1747.9}, {"member": "5 layers", "note": "A film that we count as having left this phase is 0.25 J/m² lower in r²SCAN+rVV10. Any faces with which it leaves its phase are passed over, so its faces needn't be those that it has at other thicknesses.", "r²SCAN+rVV10": 1209.9, "r²SCAN": 1106.5, "PBEsol": 1040.6, "LDA": 1137.9, "one-shot HSE06": 1054.4, "HSE06": 1051.3}, {"member": "7 layers", "note": "A film that we count as having left this phase is 0.22 J/m² lower in r²SCAN+rVV10. Any faces with which it leaves its phase are passed over, so its faces needn't be those that it has at other thicknesses.", "r²SCAN+rVV10": 881.5, "r²SCAN": 810.4, "PBEsol": 760.8, "LDA": 826.1, "one-shot HSE06": 775.9, "HSE06": 773.4}, {"member": "8 layers", "note": "A film that we count as having left this phase is 0.07 J/m² lower in r²SCAN+rVV10.", "r²SCAN+rVV10": 776.7, "r²SCAN": 716.1, "PBEsol": 671.4, "LDA": 726.4, "one-shot HSE06": 686.6, "HSE06": 684.3}, {"member": "12 layers", "r²SCAN+rVV10": 556.3, "r²SCAN": 520.7, "PBEsol": 487.6, "LDA": 519.5, "one-shot HSE06": 504.5}], "agreement": {"margin": 3.0, "all methods": {"on_each_member's_sign": {"agree": 5, "disagree": 0}, "on_each_pair's_order": {"agree": 10, "disagree": 0}}, "r²SCAN against r²SCAN+rVV10": {"on_each_member's_sign": {"agree": 5, "disagree": 0}, "on_each_pair's_order": {"agree": 10, "disagree": 0}, "mean_difference": -88.9, "mean_absolute_difference_as_percent_of_the_mean_size": 8.2, "mean_absolute_difference_in_changes_between_members_as_percent_of_their_mean_size": 9.5}, "PBEsol against r²SCAN+rVV10": {"on_each_member's_sign": {"agree": 5, "disagree": 0}, "on_each_pair's_order": {"agree": 10, "disagree": 0}, "mean_difference": -148.0, "mean_absolute_difference_as_percent_of_the_mean_size": 13.6, "mean_absolute_difference_in_changes_between_members_as_percent_of_their_mean_size": 14.2}, "LDA against r²SCAN+rVV10": {"on_each_member's_sign": {"agree": 5, "disagree": 0}, "on_each_pair's_order": {"agree": 10, "disagree": 0}, "mean_difference": -61.6, "mean_absolute_difference_as_percent_of_the_mean_size": 5.7, "mean_absolute_difference_in_changes_between_members_as_percent_of_their_mean_size": 4.0}, "one-shot HSE06 against r²SCAN+rVV10": {"on_each_member's_sign": {"agree": 5, "disagree": 0}, "on_each_pair's_order": {"agree": 10, "disagree": 0}, "mean_difference": -135.0, "mean_absolute_difference_as_percent_of_the_mean_size": 12.4, "mean_absolute_difference_in_changes_between_members_as_percent_of_their_mean_size": 14.9}, "HSE06 against r²SCAN+rVV10": {"on_each_member's_sign": {"agree": 4, "disagree": 0}, "on_each_pair's_order": {"agree": 6, "disagree": 0}, "mean_difference": -158.0, "mean_absolute_difference_as_percent_of_the_mean_size": 13.0, "mean_absolute_difference_in_changes_between_members_as_percent_of_their_mean_size": 14.7}}}, {"quantity": "the film's gap, in eV", "methods_and_checks": ["Single points, in VASP unless another code is named, on r²SCAN+rVV10 structures that the learned potential PET-MAD searched, at 0 K with static nuclei. One-shot HSE06 is HSE06's energy and levels on r²SCAN+rVV10's orbitals, without self-consistency. The crystals' ionisation energies in HSE06, one-shot or self-consistent, against 9 from photoemission on oxides and GaN: 7% off on average (our mark is 10%), and 3 are too large in size; the changes between them are 71% off (mark 50%), and 24 of 27 go the right way. This missed our marks. A search with twice the effort, from another seed, found a lower form, by over 0.02 J/m², in 0 of 40 bare films that keep their phase. The largest gain was 0.00 J/m², or 0% of their mean surface energy. The records give the forms so found, but a film with no such start may have missed as much. One-shot gaps are wider than self-consistent ones by 10% in TiO2, 32% in CeO2, and within 5% of them in our other compounds that had both."], "members": [{"member": "3 layers", "note": "A film that we count as having left this phase is 0.40 J/m² lower in r²SCAN+rVV10. Any faces with which it leaves its phase are passed over, so its faces needn't be those that it has at other thicknesses.", "r²SCAN+rVV10": 2.98, "one-shot HSE06": 4.03, "HSE06": 3.9}, {"member": "5 layers", "note": "A film that we count as having left this phase is 0.25 J/m² lower in r²SCAN+rVV10. Any faces with which it leaves its phase are passed over, so its faces needn't be those that it has at other thicknesses.", "r²SCAN+rVV10": 3.46, "one-shot HSE06": 4.52, "HSE06": 4.37}, {"member": "7 layers", "note": "A film that we count as having left this phase is 0.22 J/m² lower in r²SCAN+rVV10. Any faces with which it leaves its phase are passed over, so its faces needn't be those that it has at other thicknesses.", "r²SCAN+rVV10": 3.6, "one-shot HSE06": 4.67, "HSE06": 4.52}, {"member": "8 layers", "note": "A film that we count as having left this phase is 0.07 J/m² lower in r²SCAN+rVV10.", "r²SCAN+rVV10": 3.69, "one-shot HSE06": 4.75, "HSE06": 4.61}, {"member": "12 layers", "r²SCAN+rVV10": 3.66, "one-shot HSE06": 4.73}], "agreement": {"margin": 0.05, "all methods": {"on_each_member's_sign": {"agree": 5, "disagree": 0}, "on_each_pair's_order": {"agree": 9, "disagree": 0, "too_close_to_tell": 1}}, "one-shot HSE06 against r²SCAN+rVV10": {"on_each_member's_sign": {"agree": 5, "disagree": 0}, "on_each_pair's_order": {"agree": 9, "disagree": 0, "too_close_to_tell": 1}, "mean_difference": 1.06, "mean_absolute_difference_as_percent_of_the_mean_size": 30.5, "mean_absolute_difference_in_changes_between_members_as_percent_of_their_mean_size": 3.1}, "HSE06 against r²SCAN+rVV10": {"on_each_member's_sign": {"agree": 4, "disagree": 0}, "on_each_pair's_order": {"agree": 6, "disagree": 0}, "mean_difference": 0.917, "mean_absolute_difference_as_percent_of_the_mean_size": 26.7, "mean_absolute_difference_in_changes_between_members_as_percent_of_their_mean_size": 1.3}}}, {"quantity": "the crystal's ionisation energy through the film's faces, as their mean, in eV", "methods_and_checks": ["Single points, in VASP unless another code is named, on r²SCAN+rVV10 structures that the learned potential PET-MAD searched, at 0 K with static nuclei. One-shot HSE06 is HSE06's energy and levels on r²SCAN+rVV10's orbitals, without self-consistency. The crystals' ionisation energies in HSE06, one-shot or self-consistent, against 9 from photoemission on oxides and GaN: 7% off on average (our mark is 10%), and 3 are too large in size; the changes between them are 71% off (mark 50%), and 24 of 27 go the right way. This missed our marks. A search with twice the effort, from another seed, found a lower form, by over 0.02 J/m², in 0 of 40 bare films that keep their phase. The largest gain was 0.00 J/m², or 0% of their mean surface energy. The records give the forms so found, but a film with no such start may have missed as much. One-shot gaps are wider than self-consistent ones by 10% in TiO2, 32% in CeO2, and within 5% of them in our other compounds that had both."], "members": [{"member": "3 layers", "note": "A film that we count as having left this phase is 0.40 J/m² lower in r²SCAN+rVV10. Any faces with which it leaves its phase are passed over, so its faces needn't be those that it has at other thicknesses.", "r²SCAN+rVV10": 5.99, "one-shot HSE06": 6.74, "HSE06": 6.67}, {"member": "5 layers", "note": "A film that we count as having left this phase is 0.25 J/m² lower in r²SCAN+rVV10. Any faces with which it leaves its phase are passed over, so its faces needn't be those that it has at other thicknesses.", "r²SCAN+rVV10": 5.63, "one-shot HSE06": 6.38, "HSE06": 6.29}, {"member": "7 layers", "note": "A film that we count as having left this phase is 0.22 J/m² lower in r²SCAN+rVV10. Any faces with which it leaves its phase are passed over, so its faces needn't be those that it has at other thicknesses.", "r²SCAN+rVV10": 5.72, "one-shot HSE06": 6.47, "HSE06": 6.38}, {"member": "8 layers", "note": "A film that we count as having left this phase is 0.07 J/m² lower in r²SCAN+rVV10.", "r²SCAN+rVV10": 5.75, "one-shot HSE06": 6.5, "HSE06": 6.41}, {"member": "12 layers", "r²SCAN+rVV10": 5.73, "one-shot HSE06": 6.49}], "agreement": {"margin": 0.05, "all methods": {"on_each_member's_sign": {"agree": 5, "disagree": 0}, "on_each_pair's_order": {"agree": 7, "disagree": 0, "too_close_to_tell": 3}}, "one-shot HSE06 against r²SCAN+rVV10": {"on_each_member's_sign": {"agree": 5, "disagree": 0}, "on_each_pair's_order": {"agree": 7, "disagree": 0, "too_close_to_tell": 3}, "mean_difference": 0.752, "mean_absolute_difference_as_percent_of_the_mean_size": 13.0, "mean_absolute_difference_in_changes_between_members_as_percent_of_their_mean_size": 2.7}, "HSE06 against r²SCAN+rVV10": {"on_each_member's_sign": {"agree": 4, "disagree": 0}, "on_each_pair's_order": {"agree": 5, "disagree": 0, "too_close_to_tell": 1}, "mean_difference": 0.665, "mean_absolute_difference_as_percent_of_the_mean_size": 11.5, "mean_absolute_difference_in_changes_between_members_as_percent_of_their_mean_size": 5.4}}}, {"quantity": "the mean surface stress, in N/m", "methods_and_checks": ["Single points, in VASP unless another code is named, on r²SCAN+rVV10 structures that the learned potential PET-MAD searched, at 0 K with static nuclei. One-shot HSE06 is HSE06's energy and levels on r²SCAN+rVV10's orbitals, without self-consistency. It hasn't been checked against measurements. A search with twice the effort, from another seed, found a lower form, by over 0.02 J/m², in 0 of 40 bare films that keep their phase. The largest gain was 0.00 J/m², or 0% of their mean surface energy. The records give the forms so found, but a film with no such start may have missed as much."], "members": [{"member": "3 layers", "note": "A film that we count as having left this phase is 0.40 J/m² lower in r²SCAN+rVV10. Any faces with which it leaves its phase are passed over, so its faces needn't be those that it has at other thicknesses.", "r²SCAN+rVV10": 2.25}, {"member": "5 layers", "note": "A film that we count as having left this phase is 0.25 J/m² lower in r²SCAN+rVV10. Any faces with which it leaves its phase are passed over, so its faces needn't be those that it has at other thicknesses.", "r²SCAN+rVV10": 1.94}, {"member": "7 layers", "note": "A film that we count as having left this phase is 0.22 J/m² lower in r²SCAN+rVV10. Any faces with which it leaves its phase are passed over, so its faces needn't be those that it has at other thicknesses.", "r²SCAN+rVV10": 1.81}, {"member": "8 layers", "note": "A film that we count as having left this phase is 0.07 J/m² lower in r²SCAN+rVV10.", "r²SCAN+rVV10": 1.62}, {"member": "12 layers", "r²SCAN+rVV10": 1.67}]}, {"quantity": "the polar shift in the film's middle, as a percentage of the crystal's", "methods_and_checks": ["Single points, in VASP unless another code is named, on r²SCAN+rVV10 structures that the learned potential PET-MAD searched, at 0 K with static nuclei. One-shot HSE06 is HSE06's energy and levels on r²SCAN+rVV10's orbitals, without self-consistency. It hasn't been checked against measurements. A search with twice the effort, from another seed, found a lower form, by over 0.02 J/m², in 0 of 40 bare films that keep their phase. The largest gain was 0.00 J/m², or 0% of their mean surface energy. The records give the forms so found, but a film with no such start may have missed as much."], "members": [{"member": "3 layers", "note": "A film that we count as having left this phase is 0.40 J/m² lower in r²SCAN+rVV10. Any faces with which it leaves its phase are passed over, so its faces needn't be those that it has at other thicknesses.", "r²SCAN+rVV10": 115.0}, {"member": "5 layers", "note": "A film that we count as having left this phase is 0.25 J/m² lower in r²SCAN+rVV10. Any faces with which it leaves its phase are passed over, so its faces needn't be those that it has at other thicknesses.", "r²SCAN+rVV10": 118.0}, {"member": "7 layers", "note": "A film that we count as having left this phase is 0.22 J/m² lower in r²SCAN+rVV10. Any faces with which it leaves its phase are passed over, so its faces needn't be those that it has at other thicknesses.", "r²SCAN+rVV10": 105.0}, {"member": "8 layers", "note": "A film that we count as having left this phase is 0.07 J/m² lower in r²SCAN+rVV10.", "r²SCAN+rVV10": 103.0}, {"member": "12 layers", "r²SCAN+rVV10": 100.0}]}]}